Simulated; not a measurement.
{"fragment": "(CH3)3CNH2", "formula": "C4H11N", "covered_by": "acac*, 5 in the cell, or 3.1 a nm²", "abbreviations": {"acac": "acetylacetonate, C5H7O2"}, "face": "Ir(111)", "about": "Part of a network of reactions for the thermal atomic layer deposition of Ir on itself. The slab was cut from the crystal at rev-vdW-DF2's lattice (a = 3.859 Å), and is 11.1 Å thick, with its lowest 67% of atoms held. In rev-vdW-DF2's tests of this slab with Cl, CO and an adatom, a finer k-mesh than the energies' moved an energy of adsorption by up to 0.02 eV (1.0%), a wider cell (where the site was the same) by 0.05 eV (2.3%), and more held layers by 0.06 eV (2.9%), where the percentages are of those energies' mean size.", "method": "Plane-wave PAW DFT in our DFT code. rev-vdW-DF2 made the structures and vibrations, from starts that learned potentials proposed, and r²SCAN+rVV10, optB88-vdW and RPBE are single points on those structures. optB88-vdW is close kin to rev-vdW-DF2, so their agreement shows little. RPBE has no dispersion, so it binds large fragments too weakly, to the slab and to each other. A star marks what is adsorbed. Energies are electronic, with no zero-point energy unless they say so. PET-MAD ran with D3 dispersion. The slab is Ir150, with its lowest 100 atoms held, in a cell of 1.61 nm² by 32.5 Å, with a dipole correction. Its k-mesh is 2×2 shifted for structures and 3×3 shifted for energies, which are extrapolated from a Gaussian smearing of 0.2 eV. Each energy had a search for lower electronic states. rev-vdW-DF2's also tested for a magnet, and the other methods have spin only where it found one. In a bond or a structure the slab's atoms are marked (s) and the layer's (l), and z is from the slab's highest atom under the layer alone. Atoms count as bonded within 1.22 times the sum of their covalent radii plus 0.1 Å, and hollows of different stacking aren't told apart. Wavenumbers are with the slab held still, so by the reduced mass the stretch of a bond to one of its atoms is too low, by up to about half where that atom is much the lighter. The layer is held still too, so the stretch of a heavy atom's bond to one of its light atoms can be several times too low. The layer's copies are spectators, and whatever the equation names is added to them. Every structure has that same count, which stay whole on the slab but are arranged anew, and its energy is taken against the layer alone, as its own search arranged it, which needn't be the lowest way. What is added can squeeze the spectators into the rest of a small cell, which can cost more than on a wide face at this coverage. Only a metal atom that is added, bare or in a complex, may bond to spectators, and not if one of its ligands is their like. Any other bond to one counts as another species, and so as another step. Whether such a layer would form, or last at a process's temperature, isn't tested here.", "the_layer_alone_in_rev-vdW-DF2": {"copies_by_their_bonds": {"C to 1 Ir; O to 1 Ir (×2)": 3, "C to 1 Ir (×2); O to 1 Ir (×2)": 2}}, "known_errors": ["Against 9 binding energies of H, O and small molecules on Ru, Rh and Ir, derived from measurements, the mean absolute error was 0.33 eV (29% of the mean size) in rev-vdW-DF2, 0.49 (43%) in r²SCAN+rVV10, 0.33 (29%) in optB88-vdW and 0.29 (25%) in RPBE. In rev-vdW-DF2, all of them were too strong. RPBE's error is mostly that of NH₃ and two alkanes, which it binds too weakly or not at all. In rev-vdW-DF2, 7 differences between them of over 0.2 eV (0.61 on average) were 25% off, and 100% had the right sign. So rev-vdW-DF2 missed our pass mark (0.2 eV and 25%, with differences under 50% off and 85% right in sign). Trends between faces are barely tested. No measured case had a halogen, a precursor or a large ligand, or was on Mo or a compound.", "That check is of clean faces. Among spectators only two values were checked, water's binding among O on Ru and CO's barrier to burning among O on Rh (with 0.44 of a layer, against the measured 0.5), and the mean absolute error was 0.18 eV (20% of the mean size) in rev-vdW-DF2, 0.33 (37%) in r²SCAN+rVV10, 0.18 (21%) in optB88-vdW and 0.27 (30%) in RPBE. These are too few for a pass.", "A lower arrangement may exist. A fragment that is no step's reactant has seldom had such a start.", "Of 161 random states and tops on covered faces, a search twice as long from another seed found one lower by over 0.1 eV for 29 (18%), by 1.12 eV at most, and only a higher one for 25. It found one for 1 of the 2 that had none.", "In 14 random cases with no spin in the narrower cells, VASP's r²SCAN+rVV10 gave the saddles' heights over their two ends within 0.008 eV of this program's on average (1.0% of their mean size), and 0.04 eV at worst."], "search": "The learned potential PET-MAD relaxed 73 starts, and then 48 changes to the lowest. Some were set aside, as two spectators came within bonding distance (8 starts); a spectator broke up (1 start). Another learned potential relaxed the lowest again. DFT relaxed 4 of the proposed structures.", "reaction": "(CH3)3CNH2(g) → (CH3)3CNH2*", "its_energy_eV": {"covered": {"rev-vdW-DF2": -0.44, "r²SCAN+rVV10": -0.71, "optB88-vdW": -0.44, "RPBE": 2.12, "range": "2.83 eV, 305% of their mean size (0.27 eV without RPBE)", "signs": "differ, but only by RPBE's"}, "clean": {"rev-vdW-DF2": -1.57, "r²SCAN+rVV10": -1.83, "optB88-vdW": -1.62, "RPBE": -0.43}}, "rise_from_the_clean_face_eV": {"rev-vdW-DF2": 1.13, "r²SCAN+rVV10": 1.13, "optB88-vdW": 1.18, "RPBE": 2.55, "range": "1.42 eV, 95% of their mean size (0.05 eV without RPBE)", "signs": "agree"}, "in_rev-vdW-DF2": {"bonded": "N to 1 Ir", "bonded_on_the_clean_face": "N to 1 Ir", "bonds_to_the_slab_Å": {"N14–Ir(s)": [2.19]}, "own_bonds_Å": {"C1–C5": 1.52, "C5–C6": 1.54, "C5–C10": 1.52, "C5–N14": 1.51}, "bader_charge_e": 0.23, "bader_charges_e": {"C1": 0.01, "C5": 0.32, "C6": 0.01, "C10": 0.01, "N14": -0.98}, "work_function_eV": {"the_layer_alone": 3.24, "with_it": 3.13}, "wavenumbers_cm-1": "90 104 147 158 212 230 251 329 333 368 379 430 450 551 721 746 861 913 927 932 1014 1016 1163 1172 1185 1289 1331 1342 1363 1371 1405 1412 1420 1432 1448 1455 1550 2842 2885 2930 2973 2978 3001 3007 3023 3089 3094 3299", "to_the_nearest_spectators_Å": ["H16–O(l) 1.72", "H15–O(l) 1.76", "H12–H(l) 2.24"], "structure_Å": "C1 0.00 0.00 3.46; H2 0.28 -0.53 2.53; H3 -0.04 -0.72 4.30; H4 0.79 0.74 3.66; C5 -1.35 0.67 3.30; C6 -1.66 1.52 4.55; H7 -2.64 2.02 4.45; H8 -0.89 2.28 4.71; H9 -1.70 0.88 5.44; C10 -2.46 -0.36 3.13; H11 -2.28 -0.99 2.23; H12 -2.49 -1.02 4.01; H13 -3.43 0.13 3.00; N14 -1.33 1.63 2.14; H15 -0.62 2.34 2.35; H16 -2.25 2.11 2.17; Ir(s) -1.14 1.45 -0.03; O(l) -3.93 1.96 1.82; O(l) 0.47 3.68 1.98; H(l) -2.23 -3.08 3.17"}, "notes": ["Some of the clean face's values are from a cell of another width."], "run_times": ["a search for a fragment's layers with the learned potential PET-MAD (276 atoms): 7,503 s on 16 vCPUs (AMD EPYC).", "anneals by molecular dynamics, and relaxations with a learned potential, and not DFT (220 atoms): 168 s on one shared H100.", "relaxations with a learned potential, and not DFT, 2 runs (220 to 236 atoms): 2 to 5 s each on one shared H100.", "rev-vdW-DF2 relaxation of a slab in our DFT code, 9 runs (220 to 236 atoms): 433 to 3,228 s each on 16 vCPUs (AMD EPYC, Intel Xeon).", "a run of our DFT code that needed more memory, 3 runs (220 to 236 atoms): 724 to 1,121 s each on 32 vCPUs (AMD EPYC).", "rev-vdW-DF2 single point on a slab in our DFT code, with a search for lower electronic states, 3 runs (220 to 236 atoms): 822 to 925 s each on 60 vCPUs (AMD EPYC, Intel Xeon).", "a search for a fragment's poses with the learned potential PET-MAD (166 atoms): 1,036 s on 16 vCPUs (AMD EPYC).", "a search for a fragment's poses among spectators with the learned potential PET-MAD (236 atoms): 2,018 s on 16 vCPUs (AMD EPYC).", "r²SCAN+rVV10 single point on a slab in our DFT code, with a search for lower electronic states, 2 runs (220 to 236 atoms): 615 to 712 s each on 32 vCPUs (AMD EPYC, Intel Xeon).", "optB88-vdW single point on a slab in our DFT code, with a search for lower electronic states, 2 runs (220 to 236 atoms): 180 to 416 s each on 32 vCPUs (AMD EPYC, Intel Xeon).", "RPBE single point on a slab in our DFT code, with a search for lower electronic states, 2 runs (220 to 236 atoms): 177 to 198 s each on 32 vCPUs (AMD EPYC, Intel Xeon).", "rev-vdW-DF2 single point on a slab in our DFT code, with a search for lower electronic states (220 atoms): 237 s on 16 vCPUs (Intel Xeon).", "rev-vdW-DF2 force constants of an adsorbate by finite differences in our DFT code, 3 runs (236 atoms): 1,829 to 6,118 s each on 16 vCPUs (AMD EPYC, Intel Xeon)."]}